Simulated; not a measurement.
{"formula": "YHf2Ga2", "space_group": "P4/mbm", "property": "relaxed structure and formation energy", "method": {"name": "r²SCAN", "program": "dft", "known_error": "On alloys and other crystals with few anions or none in our tests, it missed measured formation enthalpies by 0.05 eV per atom and volumes by 1.5% on average. Its competing phases and elements may have used any of our builds. Put on one zero, their energies agreed within 0.13 meV per atom in nine of ten, but about one magnetic run in fifty ended in another state."}, "notes": ["The values with spin–orbit coupling rest on a further run, with no atom moved. All the others leave it out.", "The hull is built from a list of measured and predicted phases of these elements, in the same method. Most of those were relaxed by a learned potential and then loosely by DFT, which in a few left the potential's cell as it was.", "In our tests the cohesive energies of 22 transition metals missed by 0.4 eV per atom on average, and a compound carries its elements' errors in proportion.", "The states at the Fermi level are averaged over about 0.1 eV.", "The formation energy is relative to hcp Y (ferromagnetic in r²SCAN, unlike the real metal; the moments lower that metal by about 40 meV per Y atom), hcp Hf and α-Ga.", "Our list of phases has no other structure of this formula, so none was compared."], "values": {"formation_energy_eV_per_atom": -0.416, "energy_above_hull_meV_per_atom": 169, "cohesive_energy_eV_per_atom": 4.92, "band_gap_eV": 0.0, "states_at_fermi_level_per_eV_per_atom": 0.74, "unenhanced_sommerfeld_coefficient_mJ_per_K2_per_mol_of_atoms": 1.75, "density_g_per_cm3": 9.42, "volume_Å3_per_atom": 20.64, "magnetic_order": "none", "formation_energy_with_spin_orbit_eV_per_atom": -0.417, "band_gap_with_spin_orbit_eV": 0.0, "states_at_fermi_level_with_spin_orbit_per_eV_per_atom": 0.75, "dimensions_of_bonding": 3, "is_polar": false, "nearest_neighbours_Å": {"Ga–Ga": 2.61, "Hf–Ga": 2.82, "Y–Ga": 3.08}, "neighbours": {"Y": "4 Ga at 3.08 Å, 8 Hf at 3.33 Å and 2 Y at 3.46 Å", "Hf": "6 Ga (2 at 2.82 and 4 at 2.90 Å), 4 Y at 3.33 Å and 2 Hf at 3.46 Å", "Ga": "1 Ga at 2.61 Å, 6 Hf (2 at 2.82 and 4 at 2.90 Å) and 2 Y at 3.08 Å"}, "lowest_mixture_of_other_formulas": [{"formula": "Hf2Ga", "space_group": "I4/mcm", "share_of_atoms": 0.6, "formation_energy_eV_per_atom": -0.466, "structure_is_from": "the Materials Project"}, {"formula": "YGa", "space_group": "Cmcm", "share_of_atoms": 0.4, "formation_energy_eV_per_atom": -0.764, "structure_is_from": "the Materials Project"}], "energy_above_that_mixture_meV_per_atom": 169}, "structure": {"cell": {"a": 7.718, "c": 3.465}, "sites": [["Y", "2a", 0, 0, 0], ["Hf", "4h", 0.1766, 0.6766, 0.5], ["Ga", "4g", 0.3803, 0.8803, 0]], "relaxed_in": "r²SCAN", "before_relaxation": {"source": "a guess, made by putting other elements into a known structure and scaling its cell", "space_group": "P4/mbm", "cell": {"a": 7.347, "c": 3.867}, "sites": [["Y", "2a", 0, 0, 0], ["Hf", "4h", 0.1742, 0.6742, 0.5], ["Ga", "4g", 0.3752, 0.8752, 0]]}}, "notes_on_the_results": {"notes": ["DFT reaches this structure both by itself and after a learned potential has taken the relaxation's first steps. No distortion of lower symmetry was looked for, except any that an order of spins or orbitals brings, so the crystal may be unstable against one.", "No lower state came from starting with parallel or opposed spins."]}, "run_times": {"relaxation_and_ground_state": ["The learned potential PET-MAD, first guess at the structure, which DFT may not use (10 atoms): 12 s on 4 vCPUs (Intel Xeon).", "r²SCAN single point, 10 runs (10 atoms): from 8 s (160 k-points, light settings) to 60 s (160 k-points, spin-polarised, light settings) on 4 vCPUs (AMD EPYC), summing to 3.3 min.", "r²SCAN single point, 3 runs (20 atoms, 96 k-points, spin-polarised, light settings): 16 to 22 s each on 16 vCPUs (AMD EPYC), summing to 57 s.", "r²SCAN relaxation, 2 runs (10 atoms): 10 s (192 k-points, 5 steps) and 12 s (448 k-points, 4 steps) on 16 vCPUs (AMD EPYC).", "r²SCAN relaxation, 3 runs (10 atoms, 72 k-points): from 10 s (2 steps) to 50 s (spin-polarised, 8 steps) on 4 vCPUs (AMD EPYC), summing to 1.8 min.", "r²SCAN single point with band energies (10 atoms, 275 k-points, bands at 128 k-points): 13 s on 16 vCPUs (Intel Xeon).", "r²SCAN single point with density of states (10 atoms, 108 k-points, 864-point k-mesh for the density of states): 25 s on 4 vCPUs (AMD EPYC).", "r²SCAN+SOC single point with density of states (10 atoms, 108 k-points, 864-point k-mesh for the density of states): 29 s on 16 vCPUs (AMD EPYC).", "Together these used 55 vCPU-minutes."]}}